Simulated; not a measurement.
{"formula": "Li3P7", "space_group": "P2_12_12_1", "property": "point defect", "of": {"defect": "Si on P's site", "site": ["P", "4a", 0.0339, 0.9436, 0.566]}, "method": {"name": "r²SCAN supercell at one k-point, searched from several starting structures in PBEsol, corrected for its size, and set against HSE06's band edges", "program": "VASP 6.6.1, with our DFT code for the band edges and the permittivity, and pydefect 0.10.1 for the correction", "known_error": "Twenty-four acceptors' levels were 0.26 eV from measured ones on average, and mostly too deep, and localised holes were up to 0.8 eV too deep; formation energies were 0.5 eV off for Schottky and Frenkel pairs, nearly all in halides, and a like calculation of neutral oxygen vacancies was 0.8 eV off."}, "notes": ["Charges from +1 to −1 were calculated, in a supercell of 80 atoms whose images lie 12.4 Å apart. There, at one mean-value k-point, away from Γ, VASP relaxed eleven defect structures with PBEsol, and then, with r²SCAN, the best at each charge that the defect held. A relaxation stops, often at its first step in the second functional, once it is predicted to gain under 4 meV more in the first or 8 meV in the second, and that gain is counted. One that runs out of steps may have up to 50 meV left. The size correction (after Kumagai and Oba) uses a static permittivity of 9.1 to 10.4 by axis. Of three sites it is on the one that is lowest at a charge of −1, by 0.02 and 0.76 eV in PBEsol. Its other charges were started only there, and on another site its levels may differ. Of the seven sites that P has, only three were calculated.", "The remaining notes are on the crystal's structure and ground state.", "The gap in r²SCAN is typically 20 to 30% too narrow, by our tests."], "caution": "Some of these results are doubtful; see the notes after them.", "values": {"host_band_gap_eV": 2.54, "stable_charges": [0, -1], "further_charges_may_be_stable": true, "transition_levels": [{"charges": "0/-1", "above_valence_band_eV": 0.62, "below_conduction_band_eV": 1.92, "kind": "hole localised at the defect"}], "formation_energy_with_fermi_level_at_valence_band_top_eV": {"0": 1.76, "-1": 2.38}, "formation_energy_with_fermi_level_in_mid_gap_eV": 1.11, "growth_for_these_energies": {"favours_the_defect": "most", "chemical_potentials_from_elements_at_0_K_eV": {"Si": -0.49, "P": -0.08}, "in_equilibrium_with": ["solid LiP₂ (structure by analogy)", "solid Li₃P₁₁ from OQMD", "solid Li₃Si₃P₇ from OQMD"]}, "unpaired_electrons": {"0": 1, "-1": 0}}, "structure": {"cell": {"a": 7.625, "b": 9.831, "c": 10.536}, "sites": [["Li", "4a", 0.0703, 0.0255, 0.0147], ["Li", "4a", 0.0977, 0.801, 0.8093], ["Li", "4a", 0.1508, 0.6929, 0.3161], ["P", "4a", 0.0334, 0.9298, 0.2343], ["P", "4a", 0.0339, 0.9436, 0.566], ["P", "4a", 0.0945, 0.6334, 0.0048], ["P", "4a", 0.1265, 0.2816, 0.0046], ["P", "4a", 0.1366, 0.0483, 0.3882], ["P", "4a", 0.1841, 0.4287, 0.6178], ["P", "4a", 0.218, 0.3747, 0.1805]], "relaxed_in": "r²SCAN", "starting_structure": "a calculated one from the Materials Project"}, "ground_state": {"method": "r²SCAN", "program": "our DFT code", "energy_above_hull_meV_per_atom": 3, "magnetic_order": "none"}, "notes_on_the_results": {"notes": ["Aligned by the mean electrostatic potential, HSE06's valence-band top lies 0.27 eV below r²SCAN's, and its conduction-band bottom 0.18 eV above r²SCAN's, whose gap is 2.08 eV with the supercell's settings. Unless it is said below, a deep level stays put while those edges move, so its depth changes by that edge's shift.", "At the level (0/−1) the hole is localised on and around one P (one with 3 Li and 2 P neighbours). Its energy is taken from the orbital that it empties, in the distorted cell with that orbital filled, since r²SCAN would spread it out, and moves with the valence-band top from r²SCAN to HSE06. In our tests holes that spread this far over their neighbours came out 0.2 to 0.3 eV too deep in a cell of the usual size. It isn't known whether the defect can turn positive, since no starting structure put a second hole into the first one's distortion.", "At a charge of −1, it has 3 P at 2.22 to 2.35 Å, where P had 3 P at 2.14 to 2.28 Å. At a charge of 0 the defect has the localised hole. 31% of its orbital is on one P, with 17% on one Si and 13% on another P nearby. The first P's 2 bonds to P, of 2.16 to 2.18 Å, change by between −0.01 and +0.01 Å, and its 3 bonds to Li, of 2.48 to 2.85 Å, lengthen by between 0.09 and 0.30 Å.", "These energies put the crystal 3 meV per atom above its competing phases of other formulas, which is within the functional's error, so it is taken as level with them, which narrows the chemical potentials' range or fixes them.", "The following capture's numbers are only for information, and aren't settled, since the carrier is loosely trapped, and in GaN such a one's emission came out 0.8 eV too low. At a charge of 0 the defect can capture an electron from the conduction-band bottom, which frees 1.92 eV. The atoms then move, by 2.3 amu^½ Å in mass-weighted distance, and give 0.39 eV to phonons, so the emission peaks at 1.52 eV. Of that relaxation, 0.12 eV is the correction for the cell's size, mostly for the ions' polarisation beyond it. The motion and its forces are only those within the cell. By the forces that set off that motion, the phonons' mean energy is 34 meV, and so the Huang–Rhys factor is 12. That makes the band 0.27 eV wide at half its height in the cold, and 0.36 eV at 300 K. The two states' parabolas cross 1.5 eV up, which is the classical barrier to capture without light. Any error in HSE06's gap passes into these energies.", "With the Fermi level less than 0.15 eV below the conduction-band bottom its energy is below zero, so it would form until it had pushed the Fermi level back.", "Only the nearest neighbours are listed, so longer bonds may be left out. HSE06 often makes so wide a gap too narrow, by a few tenths of an eV or, in the widest, by over 2 eV, so levels may lie further from one edge or both than is given, and one just inside the true gap may be missed. The edges' error also passes into the formation energies of charged states, and of those with a shallow or localised carrier."]}, "run_times": {"this_property": ["Our DFT code, r²SCAN single point (40 atoms, 3×3×3 k-mesh): 8 s on 16 vCPUs (AMD EPYC).", "Our DFT code, HSE06 single point with band energies (40 atoms, 3×3×3 k-mesh, bands at 3 k-points): 4.7 min on 32 vCPUs (AMD EPYC).", "Our DFT code, r²SCAN single point with band energies (40 atoms, 36 k-points, bands at 4 k-points): 13 s on 16 vCPUs (AMD EPYC).", "Our DFT code, r²SCAN DFPT Γ-point phonons, permittivity and Born charges with their ground state (40 atoms, 24 k-points, further k-points of its own for the field's response): 3.8 min on 16 vCPUs (AMD EPYC).", "pydefect, finite-size charge corrections, 33 runs: 2 to 4 s each on 4 vCPUs (AMD EPYC), summing to 86 s.", "Its runs, timed or not, include those on the perfect crystal, and any on an element, but not those behind its hull of competing phases."]}}